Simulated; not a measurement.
{"formula": "NbRuSb", "space_group": "F-43m", "property": "band gap under pressure", "method": {"name": "r²SCAN, from cells of slightly less and more volume with the shape and atoms relaxed, at 0 K", "program": "dft", "known_error": "In our tests of r²SCAN on nine mostly stiff crystals without moments, the gap's dE/d ln V was on average 1.0 eV from the measured one and its dE/dP 7 meV per GPa, though a soft crystal's error per GPa can be many times that."}, "notes": ["The slopes leave out spin–orbit coupling, which can change them."], "caution": "Some of these results are doubtful; see the notes after them.", "structure": {"cell": {"a": 6.162}, "sites": [["Nb", "4a", 0, 0, 0], ["Ru", "4c", 0.25, 0.25, 0.25], ["Sb", "4b", 0.5, 0.5, 0.5]], "relaxed_in": "r²SCAN", "starting_structure": "a calculated one from the Materials Project"}, "values": {"gap_slope_with_pressure_meV_per_GPa": -4.0, "gap_slope_with_log_volume_eV": 0.72, "least_direct_gap_slope_with_log_volume_eV": 0.3, "hydrostatic_bulk_modulus_GPa": 182}, "ground_state": {"method": "r²SCAN", "program": "dft", "energy_above_hull_meV_per_atom": 0, "band_gap_eV": 0.57, "band_gap_with_spin_orbit_eV": 0.55, "magnetic_order": "none"}, "notes_on_the_results": {"notes": ["With 2% less and more volume (steps of 0.02 in ln V), and the shape and atoms relaxed, the pressure changes by +3.80 and −3.47 GPa, which is a bulk modulus of 182 GPa.", "The r²SCAN gap changes by −15 meV when squeezed and by +14 meV when stretched, so dE/d ln V is 0.72 eV and dE/dP is −4.0 meV per GPa.", "The least direct gap changes by −7 meV when squeezed and by +5 meV when stretched, so its dE/d ln V is 0.30 eV and its dE/dP is −1.7 meV per GPa.", "A slope of under 1 eV in the volume is within the method's error, so even its sign is unsure.", "The remaining notes are on the crystal's structure and ground state.", "Without spin–orbit coupling, a narrow gap in r²SCAN of a compound of Sb, Te, Hg or Tl can be too wide as well as too narrow."]}, "run_times": {"this_property": ["r²SCAN relaxation in a fixed cell, 3 runs (3 atoms, 9×9×9 k-mesh, 1 step): 4 s each on 4 vCPUs (AMD EPYC), summing to 12 s.", "r²SCAN single point with band energies, 3 runs (3 atoms, 7×7×7 k-mesh, bands at 34 k-points): 2 s each on 4 vCPUs (AMD EPYC), summing to 6 s.", "Together these used 72 vCPU-seconds."]}}